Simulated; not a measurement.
{"formula": "Cu2HfSi", "space_group": "Cmcm", "property": "electric field gradients and quadrupole couplings", "method": {"name": "r²SCAN", "program": "dft", "known_error": "In our tests on 74 crystals, 83 quadrupole couplings of various elements lay typically 10% from the measured ones, and within 25% four times in five, though small ones can be far off."}, "notes": ["The gradients are for atoms at rest. Vzz is the tensor's principal value of largest size. A coupling is the size of eQVzz/h, for the isotope's tabulated quadrupole moment Q (Stone, IAEA, INDC(NDS)-0833, 2021).", "Spin–orbit coupling is left out, which can move the gradients at and beside Hf. In our tests it moved some heavy elements' by next to nothing, and Bi's in Bi₂Se₃ by over half."], "caution": "Some of these results are doubtful; see the notes after them.", "structure": {"cell": {"a": 3.897, "b": 9.339, "c": 6.246}, "sites": [["Cu", "8f", 0, 0.1292, 0.0537], ["Hf", "4c", 0, 0.4186, 0.25], ["Si", "4c", 0, 0.7059, 0.25]], "relaxed_in": "r²SCAN", "starting_structure": "a calculated one from the Alexandria database"}, "values": {"sites": {"Cu": {"Vzz_1e21_V_per_m2": -1.23, "asymmetry": 0.94, "Vzz_axis": "at 54° to its shortest bond (to Si)", "isotope": "63Cu", "quadrupole_coupling_size_MHz": 6.54, "highest_NQR_line_MHz": 3.72}, "Hf": {"Vzz_1e21_V_per_m2": -7.62, "asymmetry": 0.76, "isotope": "177Hf", "quadrupole_coupling_size_MHz": 621, "highest_NQR_line_MHz": 125}, "Si": {"Vzz_1e21_V_per_m2": 3.59, "asymmetry": 0.58}}}, "ground_state": {"method": "r²SCAN", "program": "dft", "energy_above_hull_meV_per_atom": 76, "magnetic_order": "none"}, "notes_on_the_results": {"notes": ["By Löwdin's projections, Cu's d orbitals hold 9.67 electrons, and dxy + dx²−y² − (dxz + dyz)/2 − dz² is +0.01, with z along the axis of Vzz. These counts move charge from anions to cations, so they compare only between sites with like neighbours, and to about 0.03 electron. A positive imbalance makes Vzz more positive, but uneven p orbitals, which aren't counted, often outweigh it.", "At Hf and Si, a coarser mesh of k-points may change the gradient by up to a quarter, or by 0.04 × 10²¹ V/m² where it is small.", "Where the asymmetry is near 1, Vzz's sign and axis say little."]}, "run_times": {"this_property": ["r²SCAN single point with electric field gradients, 2 runs (8 atoms): 22 s (1,600 k-points) and 32 s (3,402 k-points) on 16 vCPUs (Intel Xeon).", "r²SCAN single point (8 atoms, 800 k-points): 65 s on 4 vCPUs (Intel Xeon).", "Together these used 19 vCPU-minutes."]}}